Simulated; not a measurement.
{"formula": "Ba2AgO4", "space_group": "I4/mmm", "property": "relaxed structure and formation energy", "method": {"name": "r²SCAN", "program": "dft", "known_error": "On oxides and halides in our tests, it missed measured formation enthalpies by 0.07 eV per atom and volumes by 1% on average. Its competing phases and elements may have used any of our builds. Put on one zero, their energies agreed within 0.13 meV per atom in nine of ten, but about one magnetic run in fifty ended in another state."}, "notes": ["A learned potential took the relaxation's first steps, and DFT finished it. No distortion of lower symmetry was looked for, except any that an order of spins or orbitals brings, so the crystal may be unstable against one.", "The hull is built from a list of measured and predicted phases of these elements, in the same method. Most of those were relaxed by a learned potential and then loosely by DFT, which in a few left the potential's cell as it was.", "In our tests the cohesive energies of 22 transition metals missed by 0.4 eV per atom on average, and a compound carries its elements' errors in proportion.", "The states at the Fermi level are averaged over about 0.1 eV.", "A label such as O1 counts that element's sites, in the structure's order.", "The formation energy is relative to fcc Ag, bcc Ba and O₂ molecules.", "Our list of phases has no other structure of this formula, so none was compared."], "caution": "Some of these results are doubtful; see the notes after them.", "structure": {"cell": {"a": 4.16, "c": 13.059}, "sites": [["Ag", "2a", 0, 0, 0], ["Ba", "4e", 0, 0, 0.3579], ["O", "4c", 0, 0.5, 0], ["O", "4e", 0, 0, 0.1567]], "relaxed_in": "r²SCAN", "before_relaxation": {"source": "a calculated one from the Alexandria database", "space_group": "I4/mmm", "cell": {"a": 4.23, "c": 13.232}, "sites": [["Ag", "2a", 0, 0, 0], ["Ba", "4e", 0, 0, 0.3582], ["O", "4c", 0, 0.5, 0], ["O", "4e", 0, 0, 0.1583]]}}, "values": {"formation_energy_eV_per_atom": -1.775, "energy_above_hull_meV_per_atom": 45, "cohesive_energy_eV_per_atom": 4.39, "band_gap_eV": 0.0, "states_at_fermi_level_per_eV_per_atom": 0.09, "unenhanced_sommerfeld_coefficient_mJ_per_K2_per_mol_of_atoms": 0.22, "density_g_per_cm3": 6.56, "volume_Å3_per_atom": 16.14, "magnetic_order": "none", "list_of_orders": [{"order": "parallel spins", "energy_meV_per_magnetic_atom": -12.7}, {"order": "no moments", "energy_meV_per_magnetic_atom": 0}], "dimensions_of_bonding": 3, "is_polar": false, "nearest_neighbours_Å": {"Ag–O": 2.05, "Ba–O": 2.63}, "neighbours": {"Ag": "6 O (2 at 2.05 and 4 at 2.08 Å) [AgO₆ octahedron]", "Ba": "9 O (1 at 2.63, 4 at 2.79 and 4 at 2.95 Å)", "O1": "2 Ag at 2.08 Å (180° apart) and 4 Ba at 2.79 Å", "O2": "1 Ag at 2.05 Å and 5 Ba (1 at 2.63 and 4 at 2.95 Å)"}, "shortest_distances_of_other_pairs_Å": {"Ag–Ba": 3.48, "Ba–Ba": 3.71}, "lowest_mixture_of_other_formulas": [{"formula": "BaAgO2", "space_group": "P4/mmm", "share_of_atoms": 0.571, "formation_energy_eV_per_atom": -1.62, "structure_is_from": "the Materials Project"}, {"formula": "BaO2", "space_group": "I4/mmm", "share_of_atoms": 0.429, "formation_energy_eV_per_atom": -2.087, "structure_is_from": "the Materials Project"}], "energy_above_that_mixture_meV_per_atom": 45}, "notes_on_the_results": {"notes": ["Through its 6 O, Ag shares faces with 8 Ba, and corners with 4 Ag (Ag–O–Ag 180°) and 2 Ba. Through its 9 O, Ba shares faces with 4 Ag and 5 Ba, edges with 4 Ba, and corners with 1 Ag and 8 Ba.", "This is the lowest state found from five collinear starts. The list's distances and energies, per Ag, are from rougher runs with fewer k-points, on the structure relaxed from parallel spins. With the two compared states relaxed and with the full k-points, none of them keeps its moments.", "By the formula's charges, there are holes on its Ag or its anions, which r²SCAN may spread too far. So the real crystal may have moments or a gap, as most other salts with such holes do in our calculations."]}, "run_times": {"relaxation_and_ground_state": ["The learned potential PET-MAD, first guess at the structure, which DFT may not use (7 atoms): 9 s on 4 vCPUs (AMD EPYC).", "r²SCAN single point, 12 runs: from 6 s (7 atoms, 147 k-points, spin-polarised, light settings) to 26 s (7 atoms, 800 k-points, spin-polarised) on 4 vCPUs (AMD EPYC), summing to 2.3 min.", "r²SCAN single point (14 atoms, 144 k-points, spin-polarised, light settings): 9 s on 16 vCPUs (AMD EPYC).", "r²SCAN relaxation (7 atoms, 400 k-points, 5 steps): 14 s on 4 vCPUs (AMD EPYC).", "r²SCAN single point with band energies (7 atoms, 400 k-points, bands at 184 k-points): 19 s on 4 vCPUs (AMD EPYC).", "Together these used 15 vCPU-minutes."]}}